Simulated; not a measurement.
{"formula": "Sc2MgPt4Zn", "space_group": "R-3m", "property": "Bader charges", "method": {"name": "r²SCAN, with Bader's analysis of the density", "program": "our DFT code", "known_error": "In our tests on over 100 crystals, our DFT code's and VASP's mean charges of an element differed by 0.01 e in the median, and by about 0.3 e at most, in perchlorates, where our DFT code's match a calculation with all the electrons."}, "notes": ["Sites are numbered by element in the order of the structure's list, and are given only where an element's atoms differ by 0.05 e or more.", "A Bader charge is not an oxidation state: in a salt it's usually smaller, and in an alloy it also counts how the atoms share the space.", "Our own script averages the atoms' charges, and gives any maximum of the density on a bond between two like atoms of a non-metal or metalloid to those atoms.", "Electrons between the atoms, as in an electride, count as an atom's unless the density has a maximum there.", "The values leave out spin–orbit coupling."], "structure": {"cell": {"a": 4.513, "c": 22.107}, "sites": [["Sc", "6c", 0, 0, 0.2485], ["Mg", "3a", 0, 0, 0], ["Pt", "6c", 0, 0, 0.1251], ["Pt", "6c", 0, 0, 0.3756], ["Zn", "3b", 0, 0, 0.5]], "relaxed_in": "r²SCAN", "starting_structure": "a calculated one from the Alexandria database"}, "values": {"mean_charges_e": {"Sc": 1.7, "Mg": 1.62, "Pt": -1.38, "Zn": 0.52}, "charges_of_unlike_sites_e": {"Pt1": -1.27, "Pt2": -1.5}, "mean_basin_volumes_Å3": {"Sc": 9.5, "Mg": 5.2, "Pt": 23.5, "Zn": 11.7}}, "ground_state": {"method": "r²SCAN", "program": "our DFT code", "energy_above_hull_meV_per_atom": 40, "magnetic_order": "none"}, "run_times": {"this_property": ["Our DFT code, r²SCAN single point with Bader charges (8 atoms, 864 k-points): 24 s on 4 vCPUs (AMD EPYC)."]}}